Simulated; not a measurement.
{"property": "hyperfine couplings of a paramagnetic defect, as ESR and ENDOR would see them", "host": "wurtzite AlN", "formula": "AlN", "defect": "Ca on a site of Al next to Mg on a site of Al", "symbol": "Ca_Al–Mg_Al", "charge": 0, "spin_S": "1", "method": "Every coupling is calculated by DFT, and not measured, in the plane-wave PAW program VASP 6.6.1 (a patched build), with the tensors as in Szász, Hornos, Marsman and Gali (Phys. Rev. B 88, 075202). Each is under its method's name: the screened hybrid HSE06; DD-PBE0, an unscreened hybrid with a share of 1/ε∞ = 0.236 of exact exchange (with ε∞ from r²SCAN in our DFT code); the meta-GGA r²SCAN; or the GGA PBEsol. With less exact exchange a trapped carrier tends to spread further. The cell has 160 sites, on r²SCAN's lattice from our DFT code, with the Γ point alone, a cutoff of 405 eV and the PAW files Al_GW, Ca_sv_GW, Mg_pv and N. The starting structure and the spin came from an earlier search over sites, shapes and spins, in r²SCAN and HSE06 in our DFT code. HSE06 relaxed it at that spin, aiming at forces under 0.05 eV/Å. Each method was then made self-consistent at that one structure and spin, from HSE06's orbitals. To show the one k-point's error, which is probably smaller in the hybrids, PBEsol was also run on a 2×2×2 Monkhorst–Pack mesh. The contact term includes VASP's perturbative term for the core's polarisation at N, which VASP finds with a GGA's potential in every method. It leaves out the frozen core's polarisation at Al, Ca and Mg. No zero-field splitting is given, since this method can't give one for spins on heavier atoms or on separate anions. The calculation is scalar-relativistic, with no spin–orbit coupling, and so has no g shift and no orbital term. It has no vibrations either. Nuclear spins, moments and abundances are from EasySpin's table, after Stone (IAEA INDC(NDS)-0658 and 0650).", "lab_check": "For nuclei other than transition-metal guests' own, the method passed its check against 73 measured couplings of 45 centres: HSE06's median error in a coupling's size was 7%, with 65 within 30%. DD-PBE0's was 7%, r²SCAN's 10% and PBEsol's 19%. HSE06's median error in 16 measured quadrupole couplings' sizes was 8%, and 58 of 71 centres had the point group of their source's model. Signs weren't checked, and many of the measured values were read from abstracts or from others' tables. Another 8 measured centres have no finished calculation.", "known_error": "In tests in HSE06 on a few centres, the largest coupling of the atom with the most spin changed by up to 7% in a cell twice as large (5 centres, in SiC, AlN, Si₃N₄ and HfO₂), by up to 3% with a higher cutoff and finer grids (9 centres), and by under 1% when relaxed further (10). In the first two of those tests, weaker couplings changed by up to 11% and 6%. All of those were at the Γ point. For five more centres in smaller cells of InGaZnO₄, In₂O₃ and ZnO, three of them at a mean-value point, the higher cutoff and finer grids changed none by over 4%. In narrower gaps the spin reaches further, and the errors are larger: for Se⁺ in Si, in PBEsol, 512 sites on a mesh changed the nearest Si's coupling by about 20%, and a weaker one by over a factor of two. Each PAW file was tested on a few small radicals or free ions, against all-electron X2C in PySCF in the same functional, with the coupling's operator by our own code. Each isotope below has VASP's error in a for the worst test with s-like spin, and for the worst with pure p or d spin, whose a comes from polarisation alone, where there was such a test. Those errors are percentages of the all-electron HSE06 value, and a positive one lies on the side away from zero. With p or d spin, much of r²SCAN's and PBEsol's difference from HSE06 in a is this error in the core's treatment, so b and the atoms' spins compare the functionals more fairly. The field gradients weren't tested in that way. Quadrupole couplings of B, Zn, Ga, Ge and In may be somewhat off. Searching 61 defects again, with three times the random moves, found a lower state at 7 of their 183 stable charges (4%).", "definitions": "Couplings are for H = S·A·I, with the state's whole spin S, and include the sign of the isotope's magnetic moment. The isotropic part a is the contact term. The axial part b is half of the dipolar principal value of largest size, so an axial tensor has a + 2b along its axis and a − b across it. At g = 2, 28.0 MHz splits a line by 1 mT. Vzz is the electric field gradient's principal value of largest size, and η is |Vxx − Vyy|/|Vzz|. In the methods other than HSE06, b and Vzz are from the principal values whose axes lie nearest to HSE06's. An atom's spin is the net spin, in electrons, of all the space that is nearer to it than to any other atom, so a vacancy's is shared among its neighbours. The parts by angular momentum are those within its PAW sphere, which misses much of a diffuse orbital and can take in some of a neighbour's. Places are in Å from the defect's middle. They and the axes are in the Cartesian frame of the primitive cell below. A small v is a vacancy.", "notes": ["Another state, with Sz = 0, was relaxed too, and in HSE06 lies 0.02 eV above this one, which is too close to tell which is the ground state. That one has opposed spins, and so is a mixture of spin states, whose own energies usually lie further apart.", "The quadrupole coupling of Al may be somewhat too small, through its PAW file."], "structure_in_HSE06": {"in_words": "One Mg lies on a 4-fold site of Al, with 4 N at 2.00 to 2.06 Å. One Ca lies on a 4-fold site of Al, with 4 N at 2.18 to 2.25 Å. Those two atoms are 3.13 Å apart.", "atoms_as_element_x_y_z_spin": ["Mg -0.77 -0.45 1.29 0.00", "Ca 0.77 0.45 -1.29 0.10", "N -2.34 0.58 0.58 0.00", "N -0.67 -2.32 0.58 0.00", "N -0.67 -0.39 3.29 0.06", "N 0.99 0.57 0.95 0.75", "N 2.62 -0.51 -1.92 0.02", "N 0.88 2.53 -1.91 0.02", "N -1.05 -0.61 -1.99 0.75"]}, "spin_on_all_atoms_by_element": {"HSE06": {"Al": -0.01, "Ca": 0.1, "Mg": 0.0, "N": 1.91}, "DD-PBE0": {"Al": -0.01, "Ca": 0.1, "Mg": 0.0, "N": 1.91}, "r²SCAN": {"Al": -0.01, "Ca": 0.09, "Mg": 0.0, "N": 1.92}, "PBEsol": {"Al": 0.03, "Ca": 0.09, "Mg": 0.0, "N": 1.88}, "PBEsol on the mesh": {"Al": 0.03, "Ca": 0.09, "Mg": 0.0, "N": 1.88}}, "isotopes": {"⁴³Ca": {"I": "7/2", "γ/2π_MHz/T": -2.869, "Q_barn": -0.0408, "natural_abundance_percent": 0.135, "tests_on_radicals": {"with s-like spin": {"all_electron_a_in_HSE06_MHz": -299, "VASP's_error_percent": {"HSE06": 2, "r²SCAN": 3, "PBEsol": 3}}, "VASP's_error_in_b_in_HSE06_percent": -3}}, "²⁵Mg": {"I": "5/2", "γ/2π_MHz/T": -2.608, "Q_barn": 0.199, "natural_abundance_percent": 10.0, "tests_on_radicals": {"with s-like spin": {"all_electron_a_in_HSE06_MHz": -177, "VASP's_error_percent": {"HSE06": 0, "r²SCAN": -6, "PBEsol": 0}}, "VASP's_error_in_b_in_HSE06_percent": 1}}, "¹⁴N": {"I": "1", "γ/2π_MHz/T": 3.078, "Q_barn": 0.02044, "natural_abundance_percent": 99.632, "tests_on_radicals": {"with s-like spin": {"all_electron_a_in_HSE06_MHz": 127, "VASP's_error_percent": {"HSE06": 2, "r²SCAN": 13, "PBEsol": 5}}, "with pure p spin": {"all_electron_a_in_HSE06_MHz": 26.2, "VASP's_error_percent": {"HSE06": 6, "r²SCAN": 67, "PBEsol": 22}}, "VASP's_error_in_b_in_HSE06_percent": 3}}, "²⁷Al": {"I": "5/2", "γ/2π_MHz/T": 11.103, "Q_barn": 0.1466, "natural_abundance_percent": 100.0, "tests_on_radicals": {"with s-like spin": {"all_electron_a_in_HSE06_MHz": 640, "VASP's_error_percent": {"HSE06": -1, "r²SCAN": -5, "PBEsol": 0}}, "with pure p spin": {"all_electron_a_in_HSE06_MHz": -118, "VASP's_error_percent": {"HSE06": 4, "r²SCAN": 11, "PBEsol": -4}}, "VASP's_error_in_b_in_HSE06_percent": 0}}}, "about_the_shells": "No symmetry was imposed on the runs. The approximate point group has those of the crystal's operations that keep the nearby atoms within 0.07 Å (0.2 Å in a flexible network, if its bonds match), and the main spins and their couplings within 15%, in HSE06 or on a mesh if one was run. Spins and tensors are averaged over it, since the supercell and its k-point often have less symmetry than the defect. Where they split like nuclei by more than that, the group found is too low. A shell is the nuclei of one element that lie about as far from the defect's middle and whose principal values match within about 5% of the largest, by symmetry or by chance. Its values are their mean, and its place, neighbours and axis are those of one of them. Only the defect's own atoms, those with the most spin and the most strongly coupled are given, and none that lies nearly as close to the defect's image in the next cell. The values are for one frozen structure, whose spin can be gathered on fewer atoms than ESR finds. A real centre that hops or tunnels between like distortions shows their average, and one on another of the host's sites may differ.", "approximate_point_group": "Cs", "shells": [{"nucleus": "⁴³Ca", "count": 1, "role": "the defect's own", "place_Å": "0.77 0.45 -1.29", "from_the_nearest_atom_with_the_most_spin_Å": 2.22, "neighbours": "4 N at 2.18 to 2.25 Å", "spin_on_each_atom": {"HSE06": 0.095, "DD-PBE0": 0.095, "r²SCAN": 0.093, "PBEsol": 0.09, "PBEsol on the mesh": 0.089}, "spin_in_its_sphere_in_HSE06": {"s": 0.017, "p": 0.022, "d": 0.063}, "isotropic_a_MHz": {"HSE06": -22.8, "DD-PBE0": -22.4, "r²SCAN": -16.1, "PBEsol": -1.89, "PBEsol on the mesh": -4.83}, "axial_b_MHz": {"HSE06": -3.51, "DD-PBE0": -3.51, "r²SCAN": -3.38, "PBEsol": -3.2, "PBEsol on the mesh": -3.03}, "principal_values_in_HSE06_MHz": [-29.8, -22.5, -16.1], "quadrupole_coupling_eQVzz/h_MHz": {"HSE06": 3.85, "DD-PBE0": 3.85, "r²SCAN": 3.48, "PBEsol": 3.29, "PBEsol on the mesh": 3.12}, "η_in_HSE06": 0.64}, {"nucleus": "²⁵Mg", "count": 1, "role": "the defect's own", "place_Å": "-0.77 -0.45 1.29", "from_the_nearest_atom_with_the_most_spin_Å": 3.3, "neighbours": "4 N at 2.00 to 2.06 Å", "spin_on_each_atom": {"HSE06": -0.002, "DD-PBE0": -0.002, "r²SCAN": -0.002, "PBEsol": 0.002, "PBEsol on the mesh": 0.002}, "spin_in_its_sphere_in_HSE06": {"s": -0.002, "p": -0.001, "d": 0.002}, "isotropic_a_MHz": {"HSE06": 2.23, "DD-PBE0": 2.21, "r²SCAN": 2.08, "PBEsol": 1.74, "PBEsol on the mesh": 1.76}, "axial_b_MHz": {"HSE06": -0.19, "DD-PBE0": -0.19, "r²SCAN": -0.16, "PBEsol": -0.16, "PBEsol on the mesh": -0.17}, "principal_values_in_HSE06_MHz": [2.47, 2.37, 1.84], "axis_of_b_in_HSE06": "0.84 0.48 -0.25", "quadrupole_coupling_eQVzz/h_MHz": {"HSE06": 8.45, "DD-PBE0": 8.4, "r²SCAN": 8.16, "PBEsol": 7.12, "PBEsol on the mesh": 7.1}, "η_in_HSE06": 0.06}, {"nucleus": "¹⁴N", "count": 1, "role": "the one with the most spin in HSE06", "place_Å": "-1.05 -0.61 -1.99", "neighbours": "3 Al at 1.92 to 1.94 Å and 1 Ca at 2.22 Å", "spin_on_each_atom": {"HSE06": 0.749, "DD-PBE0": 0.745, "r²SCAN": 0.686, "PBEsol": 0.547, "PBEsol on the mesh": 0.548}, "spin_in_its_sphere_in_HSE06": {"s": 0.018, "p": 0.492}, "isotropic_a_MHz": {"HSE06": 11.9, "DD-PBE0": 11.6, "r²SCAN": 21.1, "PBEsol": 7.53, "PBEsol on the mesh": 7.52}, "core's_part_of_a_in_HSE06_MHz": -17.6, "axial_b_MHz": {"HSE06": 17.7, "DD-PBE0": 17.7, "r²SCAN": 16.6, "PBEsol": 12.8, "PBEsol on the mesh": 12.8}, "principal_values_in_HSE06_MHz": [47.4, -5.89, -5.81], "axis_of_b_in_HSE06": "0.82 0.47 0.31", "quadrupole_coupling_eQVzz/h_MHz": {"HSE06": 5.07, "DD-PBE0": 5.06, "r²SCAN": 4.53, "PBEsol": 3.28, "PBEsol on the mesh": 3.26}, "η_in_HSE06": 0.0}, {"nucleus": "¹⁴N", "count": 1, "place_Å": "0.99 0.57 0.95", "from_the_nearest_atom_with_the_most_spin_Å": 3.77, "neighbours": "2 Al at 1.87 Å, 1 Mg at 2.06 Å and 1 Ca at 2.25 Å", "spin_on_each_atom": {"HSE06": 0.747, "DD-PBE0": 0.744, "r²SCAN": 0.693, "PBEsol": 0.559, "PBEsol on the mesh": 0.565}, "spin_in_its_sphere_in_HSE06": {"s": 0.017, "p": 0.485}, "isotropic_a_MHz": {"HSE06": 9.93, "DD-PBE0": 9.65, "r²SCAN": 19.6, "PBEsol": 6.81, "PBEsol on the mesh": 6.79}, "core's_part_of_a_in_HSE06_MHz": -17.3, "axial_b_MHz": {"HSE06": 17.4, "DD-PBE0": 17.4, "r²SCAN": 16.6, "PBEsol": 12.9, "PBEsol on the mesh": 13.0}, "principal_values_in_HSE06_MHz": [44.8, -7.64, -7.38], "axis_of_b_in_HSE06": "-0.13 -0.07 0.99", "quadrupole_coupling_eQVzz/h_MHz": {"HSE06": 5.63, "DD-PBE0": 5.61, "r²SCAN": 5.17, "PBEsol": 4.0, "PBEsol on the mesh": 4.03}, "η_in_HSE06": 0.19}, {"nucleus": "²⁷Al", "count": 2, "place_Å": "2.53 -0.43 1.28", "from_the_nearest_atom_with_the_most_spin_Å": 4.86, "neighbours": "4 N at 1.87 to 1.88 Å", "spin_on_each_atom": {"HSE06": -0.002, "DD-PBE0": -0.002, "r²SCAN": -0.004, "PBEsol": 0.001, "PBEsol on the mesh": 0.0}, "spin_in_its_sphere_in_HSE06": {"s": -0.003, "p": -0.006, "d": 0.004}, "isotropic_a_MHz": {"HSE06": -14.0, "DD-PBE0": -13.9, "r²SCAN": -13.4, "PBEsol": -10.2, "PBEsol on the mesh": -10.2}, "axial_b_MHz": {"HSE06": 0.47, "DD-PBE0": 0.47, "r²SCAN": 0.34, "PBEsol": 0.33, "PBEsol on the mesh": 0.35}, "principal_values_in_HSE06_MHz": [-14.6, -14.2, -13.0], "axis_of_b_in_HSE06": "0.85 -0.50 0.19", "quadrupole_coupling_eQVzz/h_MHz": {"HSE06": 4.29, "DD-PBE0": 4.28, "r²SCAN": 3.91, "PBEsol": 3.67, "PBEsol on the mesh": 3.69}, "η_in_HSE06": 0.02}, {"nucleus": "²⁷Al", "count": 2, "place_Å": "-0.72 -2.35 -1.25", "from_the_nearest_atom_with_the_most_spin_Å": 1.92, "neighbours": "4 N at 1.83 to 1.92 Å", "spin_on_each_atom": {"HSE06": -0.005, "DD-PBE0": -0.005, "r²SCAN": -0.006, "PBEsol": -0.002, "PBEsol on the mesh": -0.002}, "spin_in_its_sphere_in_HSE06": {"s": -0.003, "p": -0.006, "d": 0.003}, "isotropic_a_MHz": {"HSE06": -13.4, "DD-PBE0": -13.4, "r²SCAN": -12.6, "PBEsol": -9.44, "PBEsol on the mesh": -9.42}, "axial_b_MHz": {"HSE06": 0.41, "DD-PBE0": 0.41, "r²SCAN": 0.28, "PBEsol": 0.24, "PBEsol on the mesh": 0.24}, "principal_values_in_HSE06_MHz": [-14.0, -13.7, -12.6], "axis_of_b_in_HSE06": "-0.08 0.97 -0.22", "quadrupole_coupling_eQVzz/h_MHz": {"HSE06": 7.8, "DD-PBE0": 7.79, "r²SCAN": 7.02, "PBEsol": 6.41, "PBEsol on the mesh": 6.39}, "η_in_HSE06": 0.45}, {"nucleus": "²⁷Al", "count": 1, "place_Å": "-0.73 -0.42 -3.89", "from_the_nearest_atom_with_the_most_spin_Å": 1.94, "neighbours": "4 N at 1.86 to 1.94 Å", "spin_on_each_atom": {"HSE06": -0.001, "DD-PBE0": -0.001, "r²SCAN": -0.002, "PBEsol": 0.002, "PBEsol on the mesh": 0.002}, "spin_in_its_sphere_in_HSE06": {"s": -0.002, "p": -0.005, "d": 0.003}, "isotropic_a_MHz": {"HSE06": -10.8, "DD-PBE0": -10.7, "r²SCAN": -10.4, "PBEsol": -7.31, "PBEsol on the mesh": -7.7}, "axial_b_MHz": {"HSE06": 0.48, "DD-PBE0": 0.48, "r²SCAN": 0.38, "PBEsol": 0.35, "PBEsol on the mesh": 0.36}, "principal_values_in_HSE06_MHz": [-11.4, -11.1, -9.81], "axis_of_b_in_HSE06": "-0.31 -0.18 0.93", "quadrupole_coupling_eQVzz/h_MHz": {"HSE06": 8.95, "DD-PBE0": 8.94, "r²SCAN": 8.22, "PBEsol": 7.48, "PBEsol on the mesh": 7.48}, "η_in_HSE06": 0.22}, {"nucleus": "¹⁴N", "count": 2, "place_Å": "-3.83 -0.41 -1.89", "from_the_nearest_atom_with_the_most_spin_Å": 2.79, "neighbours": "4 Al at 1.86 to 1.90 Å", "spin_on_each_atom": {"HSE06": 0.06, "DD-PBE0": 0.06, "r²SCAN": 0.065, "PBEsol": 0.072, "PBEsol on the mesh": 0.069}, "spin_in_its_sphere_in_HSE06": {"s": 0.002, "p": 0.045}, "isotropic_a_MHz": {"HSE06": 1.78, "DD-PBE0": 1.73, "r²SCAN": 2.32, "PBEsol": 0.94, "PBEsol on the mesh": 1.01}, "core's_part_of_a_in_HSE06_MHz": -1.65, "axial_b_MHz": {"HSE06": 1.73, "DD-PBE0": 1.74, "r²SCAN": 1.88, "PBEsol": 1.9, "PBEsol on the mesh": 1.83}, "principal_values_in_HSE06_MHz": [5.25, 0.06, 0.04], "axis_of_b_in_HSE06": "1.00 -0.06 -0.03", "quadrupole_coupling_eQVzz/h_MHz": {"HSE06": -0.18, "DD-PBE0": -0.18, "r²SCAN": -0.19, "PBEsol": -0.17, "PBEsol on the mesh": -0.16}, "η_in_HSE06": 0.95}], "agreement_between_methods": {"about": "Each is against HSE06. The overlap is 1 − Σ|s − s′|/Σ(|s| + |s′|) over all atoms, and is 1 where their spins are the same. The counts and the mean are over the shells above that have a principal value of 5 MHz or more in HSE06, and the mean is of the changes' sizes, in the principal value whose axis lies nearest to that of HSE06's largest. DD-PBE0 has nearly HSE06's share of exact exchange in this host, so their agreement is little test.", "DD-PBE0": {"overlap_of_the_atoms'_spins": 1.0, "shells_with_the_same_sign_of_a": "7 of 7", "same_strongest_shell": true, "mean_change_in_the_largest_principal_value_percent": 1}, "r²SCAN": {"overlap_of_the_atoms'_spins": 0.94, "shells_with_the_same_sign_of_a": "7 of 7", "same_strongest_shell": true, "mean_change_in_the_largest_principal_value_percent": 13}, "PBEsol": {"overlap_of_the_atoms'_spins": 0.81, "shells_with_the_same_sign_of_a": "7 of 7", "same_strongest_shell": true, "mean_change_in_the_largest_principal_value_percent": 33}}, "host_crystal": {"space_group": "P6_3mc", "primitive_cell_Å": ["3.1071 0.0000 0.0000", "-1.5536 2.6908 0.0000", "0.0000 0.0000 4.9789"], "supercell_matrix": [[-4, 0, 0], [1, -2, 2], [2, 5, 0]], "nearest_image_Å": 12.4}, "run_times": ["a rough start in PBEsol or PBEsol+U, an HSE06 relaxation, and the couplings in HSE06 and then in the three other methods, and in PBEsol on a mesh, in VASP (160 atoms): 3,249 s on 16 vCPUs (AMD EPYC).", "a rough start in PBEsol or PBEsol+U and an HSE06 relaxation of the other state, in VASP (160 atoms): 1,515 s on 16 vCPUs (AMD EPYC)."]}